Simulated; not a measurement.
{"material": "amorphous Ti₀.₉Si₀.₁O₂ on GaN", "family": "amorphous insulators on GaN and silicon carbide", "design": {"channel": "GaN", "host": "Ti", "guest": "Si", "share": 0.1, "nitrogen": 0}, "what": "one periodic stack of amorphous Ti₀.₉Si₀.₁O₂ and GaN(0001), with two interfaces", "formula": "Ga120Ti33H18N120O83Si4", "method": "Quenched from the melt with the learned potential PET-MAD, and partly relaxed in r²SCAN with the channel's inner planes held. The barriers use this stack's line-up, HSE06 edges for the channel, and dielectric-dependent PBE0 edges for the vibrating glass. The channel is two mirrored halves, whose backs are capped with hydrogen and face each other across a gap.", "check_against_measurements": {"summary": "Barriers for holes were compared with 18 photoemission values from three groups, mostly of simple oxides on GaN. A change of insulator within one group's values was 0.63 eV off, against 1.03 eV for predicting no change, but among the metal oxides alone it was hardly better than predicting no change. Barriers for electrons failed the same check (1.6 eV off, no better than no change), and oxynitrides, the interface's own dipole and the other properties are unchecked.", "properties": {"barrier for holes": {"bar": "missed, with an error in a change of 0.63 eV, where 0.5 was allowed and predicting no change gives 1.03", "least_change_taken_as_resolved": "0.65 eV"}}, "failed": {"barrier for electrons": "an error in a change of 1.63 eV, against a bar of 0.50 and 1.60 for predicting no change"}}, "known_limit": "Against 12 measured cases on GaN and SiC, ten of this method's conduction edges were within about 0.8 eV, as often high as low. MgO's was about 3 eV too low, and that of an oxide of Al and Ti 1.5 eV too high. So a change in the barrier for electrons between insulators was no better than predicting none.", "caveats": ["By our own rule, a cell is partly crystallised if its cations' strongest Bragg peak is over half a perfect crystal's. Glassy ones have 0.15 to 0.4 of it, and some lie between.", "The hybrid's gaps of these glasses can miss those of real films by about 2 eV either way. Silica's is 9.9 eV against a measured 8.9 (Afanas'ev and Stesmans, 2000), and MgO's barriers on GaN are 2.3 eV for holes and 0.1 for electrons, against a measured 1.2 and 2.8 (Supardan and colleagues, 2019)."], "against_photoemission": "This very pair wasn't compared. In the check's TiO₂ on GaN, the insulator's conduction edge over the channel's valence edge is 0.53 eV above one group's measured value, and the barrier for holes is 0.34 eV above one group's measured value. This design may miss by another amount.", "quench_ps": 13.8, "partly_crystallised": false, "strongest_bragg_peak_of_the_cations": 0.252, "barriers_ev": {"electrons": 1.214, "holes": 0.633}, "r2scan_gap_at_one_k_point_ev": 2.37, "largest_force_left_ev_angstrom": 0.548, "structure_from_learned_potential": {"lattice_angstrom": [[9.567, 5.524, 0.0], [-9.567, 5.524, 0.0], [0.0, 0.0, 45.903]], "sites_fractional": [["Ga", 0.9976, 0.5011, 0.6071], ["Ga", 0.1653, 0.8287, 0.612], ["Ga", 0.0007, 0.002, 0.6133], ["Ga", 0.1674, 0.3349, 0.6085], ["Ga", 0.3297, 0.6624, 0.6101], ["Ga", 0.3306, 0.1635, 0.6116], ["Ga", 0.4978, 0.4957, 0.6123], ["Ga", 0.6705, 0.8363, 0.6131], ["Ga", 0.4974, 0.0002, 0.6134], ["Ga", 0.6646, 0.3303, 0.6085], ["Ga", 0.8316, 0.6636, 0.6128], ["Ga", 0.8297, 0.164, 0.6087], ["N", 0.165, 0.6655, 0.5955], ["N", 0.3305, 0.9967, 0.5978], ["N", 0.166, 0.1654, 0.5975], ["N", 0.3359, 0.4995, 0.5964], ["N", 0.5004, 0.8336, 0.5994], ["N", 0.496, 0.3292, 0.5971], ["N", 0.6651, 0.666, 0.5992], ["N", 0.8357, 0.9996, 0.5969], ["N", 0.6623, 0.1614, 0.5965], ["N", 0.8306, 0.5004, 0.5953], ["N", 0.9984, 0.8333, 0.5993], ["N", 0.997, 0.3327, 0.5959], ["Ga", 0.1669, 0.6673, 0.5538], ["Ga", 0.3332, 0.9995, 0.5552], ["Ga", 0.1664, 0.1655, 0.5548], ["Ga", 0.3344, 0.5003, 0.5543], ["Ga", 0.5008, 0.8342, 0.5558], ["Ga", 0.4988, 0.3328, 0.5547], ["Ga", 0.6666, 0.6667, 0.5558], ["Ga", 0.8341, 0.9994, 0.5547], ["Ga", 0.6655, 0.1654, 0.5543], ["Ga", 0.8329, 0.5007, 0.5537], ["Ga", 0.9998, 0.8333, 0.5558], ["Ga", 0.9995, 0.3331, 0.5537], ["N", 0.0, 0.5, 0.5407], ["N", 0.1667, 0.8333, 0.5407], ["N", 0.0, 0.0, 0.5407], ["N", 0.1667, 0.3333, 0.5407], ["N", 0.3333, 0.6667, 0.5407], ["N", 0.3333, 0.1667, 0.5407], ["N", 0.5, 0.5, 0.5407], ["N", 0.6667, 0.8333, 0.5407], ["N", 0.5, 0.0, 0.5407], ["N", 0.6667, 0.3333, 0.5407], ["N", 0.8333, 0.6667, 0.5407], ["N", 0.8333, 0.1667, 0.5407], ["Ga", 0.0, 0.5, 0.4981], ["Ga", 0.1667, 0.8333, 0.4981], ["Ga", 0.0, 0.0, 0.4981], ["Ga", 0.1667, 0.3333, 0.4981], ["Ga", 0.3333, 0.6667, 0.4981], ["Ga", 0.3333, 0.1667, 0.4981], ["Ga", 0.5, 0.5, 0.4981], ["Ga", 0.6667, 0.8333, 0.4981], ["Ga", 0.5, 0.0, 0.4981], ["Ga", 0.6667, 0.3333, 0.4981], ["Ga", 0.8333, 0.6667, 0.4981], ["Ga", 0.8333, 0.1667, 0.4981], ["N", 0.1667, 0.6667, 0.4841], ["N", 0.3333, 1.0, 0.4841], ["N", 0.1667, 0.1667, 0.4841], ["N", 0.3333, 0.5, 0.4841], ["N", 0.5, 0.8333, 0.4841], ["N", 0.5, 0.3333, 0.4841], ["N", 0.6667, 0.6667, 0.4841], ["N", 0.8333, 1.0, 0.4841], ["N", 0.6667, 0.1667, 0.4841], ["N", 0.8333, 0.5, 0.4841], ["N", 0.0, 0.8333, 0.4841], ["N", 1.0, 0.3333, 0.4841], ["Ga", 0.1667, 0.6667, 0.4415], ["Ga", 0.3333, 1.0, 0.4415], ["Ga", 0.1667, 0.1667, 0.4415], ["Ga", 0.3333, 0.5, 0.4415], ["Ga", 0.5, 0.8333, 0.4415], ["Ga", 0.5, 0.3333, 0.4415], ["Ga", 0.6667, 0.6667, 0.4415], ["Ga", 0.8333, 1.0, 0.4415], ["Ga", 0.6667, 0.1667, 0.4415], ["Ga", 0.8333, 0.5, 0.4415], ["Ga", 0.0, 0.8333, 0.4415], ["Ga", 1.0, 0.3333, 0.4415], ["N", 0.0, 0.5, 0.4276], ["N", 0.1667, 0.8333, 0.4276], ["N", 0.0, 0.0, 0.4276], ["N", 0.1667, 0.3333, 0.4276], ["N", 0.3333, 0.6667, 0.4276], ["N", 0.3333, 0.1667, 0.4276], ["N", 0.5, 0.5, 0.4276], ["N", 0.6667, 0.8333, 0.4276], ["N", 0.5, 0.0, 0.4276], ["N", 0.6667, 0.3333, 0.4276], ["N", 0.8333, 0.6667, 0.4276], ["N", 0.8333, 0.1667, 0.4276], ["Ga", 0.0, 0.5, 0.3849], ["Ga", 0.1667, 0.8333, 0.3849], ["Ga", 0.0, 0.0, 0.3849], ["Ga", 0.1667, 0.3333, 0.3849], ["Ga", 0.3333, 0.6667, 0.3849], ["Ga", 0.3333, 0.1667, 0.3849], ["Ga", 0.5, 0.5, 0.3849], ["Ga", 0.6667, 0.8333, 0.3849], ["Ga", 0.5, 0.0, 0.3849], ["Ga", 0.6667, 0.3333, 0.3849], ["Ga", 0.8333, 0.6667, 0.3849], ["Ga", 0.8333, 0.1667, 0.3849], ["N", 0.1667, 0.6667, 0.371], ["N", 0.3333, 1.0, 0.371], ["N", 0.1667, 0.1667, 0.371], ["N", 0.3333, 0.5, 0.371], ["N", 0.5, 0.8333, 0.371], ["N", 0.5, 0.3333, 0.371], ["N", 0.6667, 0.6667, 0.371], ["N", 0.8333, 1.0, 0.371], ["N", 0.6667, 0.1667, 0.371], ["N", 0.8333, 0.5, 0.371], ["N", 0.0, 0.8333, 0.371], ["N", 1.0, 0.3333, 0.371], ["H", 0.3333, 1.0, 0.3488], ["H", 0.1667, 0.1667, 0.3488], ["H", 0.3333, 0.5, 0.3488], ["H", 0.5, 0.8333, 0.3488], ["H", 0.6667, 0.6667, 0.3488], ["H", 0.6667, 0.1667, 0.3488], ["H", 0.8333, 0.5, 0.3488], ["H", 0.0, 0.8333, 0.3488], ["H", 1.0, 0.3333, 0.3488], ["Ga", 0.9957, 0.5124, 0.9989], ["Ga", 0.165, 0.8397, 0.0033], ["Ga", 0.9954, 0.0016, 0.9998], ["Ga", 0.1622, 0.3368, 0.0056], ["Ga", 0.3239, 0.6692, 0.9982], ["Ga", 0.3296, 0.1674, 0.9984], ["Ga", 0.4905, 0.5019, 0.9971], ["Ga", 0.6621, 0.8359, 0.0067], ["Ga", 0.4973, 0.0048, 0.0004], ["Ga", 0.6668, 0.3382, 0.0019], ["Ga", 0.8291, 0.6705, 0.0015], ["Ga", 0.8311, 0.1738, 0.9971], ["N", 0.163, 0.6702, 0.0147], ["N", 0.3343, 0.0065, 0.0154], ["N", 0.1624, 0.1701, 0.0141], ["N", 0.3276, 0.5049, 0.0144], ["N", 0.4929, 0.8327, 0.0135], ["N", 0.4953, 0.3377, 0.0123], ["N", 0.6573, 0.6664, 0.0139], ["N", 0.8294, 0.0052, 0.0133], ["N", 0.6669, 0.1691, 0.0141], ["N", 0.8324, 0.5062, 0.0162], ["N", 0.9944, 0.8367, 0.0153], ["N", 0.9967, 0.3425, 0.0127], ["Ga", 0.166, 0.6663, 0.0567], ["Ga", 0.3341, 0.0014, 0.057], ["Ga", 0.1669, 0.1661, 0.0569], ["Ga", 0.3342, 0.5019, 0.0568], ["Ga", 0.4971, 0.833, 0.0569], ["Ga", 0.4991, 0.3338, 0.0556], ["Ga", 0.6654, 0.6648, 0.057], ["Ga", 0.8347, 0.0024, 0.0568], ["Ga", 0.6672, 0.1669, 0.0563], ["Ga", 0.834, 0.5008, 0.0573], ["Ga", 0.999, 0.8333, 0.0571], ["Ga", 0.9982, 0.3349, 0.0564], ["N", 0.0, 0.5, 0.0705], ["N", 0.1667, 0.8333, 0.0705], ["N", 0.0, 0.0, 0.0705], ["N", 0.1667, 0.3333, 0.0705], ["N", 0.3333, 0.6667, 0.0705], ["N", 0.3333, 0.1667, 0.0705], ["N", 0.5, 0.5, 0.0705], ["N", 0.6667, 0.8333, 0.0705], ["N", 0.5, 0.0, 0.0705], ["N", 0.6667, 0.3333, 0.0705], ["N", 0.8333, 0.6667, 0.0705], ["N", 0.8333, 0.1667, 0.0705], ["Ga", 0.0, 0.5, 0.1132], ["Ga", 0.1667, 0.8333, 0.1132], ["Ga", 0.0, 0.0, 0.1132], ["Ga", 0.1667, 0.3333, 0.1132], ["Ga", 0.3333, 0.6667, 0.1132], ["Ga", 0.3333, 0.1667, 0.1132], ["Ga", 0.5, 0.5, 0.1132], ["Ga", 0.6667, 0.8333, 0.1132], ["Ga", 0.5, 0.0, 0.1132], ["Ga", 0.6667, 0.3333, 0.1132], ["Ga", 0.8333, 0.6667, 0.1132], ["Ga", 0.8333, 0.1667, 0.1132], ["N", 0.1667, 0.6667, 0.1271], ["N", 0.3333, 1.0, 0.1271], ["N", 0.1667, 0.1667, 0.1271], ["N", 0.3333, 0.5, 0.1271], ["N", 0.5, 0.8333, 0.1271], ["N", 0.5, 0.3333, 0.1271], ["N", 0.6667, 0.6667, 0.1271], ["N", 0.8333, 1.0, 0.1271], ["N", 0.6667, 0.1667, 0.1271], ["N", 0.8333, 0.5, 0.1271], ["N", 0.0, 0.8333, 0.1271], ["N", 1.0, 0.3333, 0.1271], ["Ga", 0.1667, 0.6667, 0.1697], ["Ga", 0.3333, 1.0, 0.1697], ["Ga", 0.1667, 0.1667, 0.1697], ["Ga", 0.3333, 0.5, 0.1697], ["Ga", 0.5, 0.8333, 0.1697], ["Ga", 0.5, 0.3333, 0.1697], ["Ga", 0.6667, 0.6667, 0.1697], ["Ga", 0.8333, 1.0, 0.1697], ["Ga", 0.6667, 0.1667, 0.1697], ["Ga", 0.8333, 0.5, 0.1697], ["Ga", 0.0, 0.8333, 0.1697], ["Ga", 1.0, 0.3333, 0.1697], ["N", 0.0, 0.5, 0.1837], ["N", 0.1667, 0.8333, 0.1837], ["N", 0.0, 0.0, 0.1837], ["N", 0.1667, 0.3333, 0.1837], ["N", 0.3333, 0.6667, 0.1837], ["N", 0.3333, 0.1667, 0.1837], ["N", 0.5, 0.5, 0.1837], ["N", 0.6667, 0.8333, 0.1837], ["N", 0.5, 0.0, 0.1837], ["N", 0.6667, 0.3333, 0.1837], ["N", 0.8333, 0.6667, 0.1837], ["N", 0.8333, 0.1667, 0.1837], ["Ga", 0.0, 0.5, 0.2263], ["Ga", 0.1667, 0.8333, 0.2263], ["Ga", 0.0, 0.0, 0.2263], ["Ga", 0.1667, 0.3333, 0.2263], ["Ga", 0.3333, 0.6667, 0.2263], ["Ga", 0.3333, 0.1667, 0.2263], ["Ga", 0.5, 0.5, 0.2263], ["Ga", 0.6667, 0.8333, 0.2263], ["Ga", 0.5, 0.0, 0.2263], ["Ga", 0.6667, 0.3333, 0.2263], ["Ga", 0.8333, 0.6667, 0.2263], ["Ga", 0.8333, 0.1667, 0.2263], ["N", 0.1667, 0.6667, 0.2403], ["N", 0.3333, 1.0, 0.2403], ["N", 0.1667, 0.1667, 0.2403], ["N", 0.3333, 0.5, 0.2403], ["N", 0.5, 0.8333, 0.2403], ["N", 0.5, 0.3333, 0.2403], ["N", 0.6667, 0.6667, 0.2403], ["N", 0.8333, 1.0, 0.2403], ["N", 0.6667, 0.1667, 0.2403], ["N", 0.8333, 0.5, 0.2403], ["N", 0.0, 0.8333, 0.2403], ["N", 1.0, 0.3333, 0.2403], ["H", 0.3333, 1.0, 0.2625], ["H", 0.1667, 0.1667, 0.2625], ["H", 0.3333, 0.5, 0.2625], ["H", 0.5, 0.8333, 0.2625], ["H", 0.6667, 0.6667, 0.2625], ["H", 0.6667, 0.1667, 0.2625], ["H", 0.8333, 0.5, 0.2625], ["H", 0.0, 0.8333, 0.2625], ["H", 1.0, 0.3333, 0.2625], ["O", 0.3057, 0.0089, 0.8077], ["O", 0.5954, 0.5198, 0.7117], ["O", 0.6001, 0.9286, 0.7822], ["O", 0.3331, 0.3055, 0.7565], ["O", 0.343, 0.7645, 0.6989], ["O", 0.0447, 0.7978, 0.9166], ["O", 0.8388, 0.0981, 0.8503], ["O", 0.9816, 0.5582, 0.9587], ["O", 0.5464, 0.8532, 0.8449], ["Ti", 0.5553, 0.8063, 0.8826], ["Ti", 0.14, 0.991, 0.9421], ["O", 0.584, 0.3494, 0.7604], ["O", 0.7413, 0.8598, 0.8816], ["O", 0.9727, 0.4439, 0.8457], ["O", 0.2865, 0.6579, 0.9586], ["Si", 0.8147, 0.5143, 0.95], ["O", 0.3589, 0.076, 0.8649], ["Ti", 0.6585, 0.7786, 0.7741], ["Ti", 0.0044, 0.3332, 0.6657], ["O", 0.3156, 0.1432, 0.6526], ["O", 0.0774, 0.0667, 0.7818], ["O", 0.9869, 0.2165, 0.6945], ["Si", 0.8799, 0.0124, 0.8745], ["Ti", 0.6353, 0.0188, 0.7394], ["Ti", 0.1498, 0.8455, 0.796], ["O", 0.7532, 0.6287, 0.8441], ["O", 0.7358, 0.21, 0.7453], ["O", 0.2541, 0.4939, 0.7473], ["O", 0.064, 0.2386, 0.7461], ["Ti", 0.4907, 0.0257, 0.9245], ["O", 0.4633, 0.9952, 0.7301], ["Ti", 0.6639, 0.4158, 0.7257], ["O", 0.131, 0.7851, 0.858], ["O", 0.978, 0.807, 0.8074], ["Ti", 0.6066, 0.4592, 0.8495], ["O", 0.165, 0.8805, 0.7569], ["O", 0.2842, 0.6281, 0.6483], ["O", 0.827, 0.0499, 0.7549], ["Ti", 0.966, 0.5393, 0.7243], ["O", 0.15, 0.3834, 0.9309], ["O", 0.5806, 0.0959, 0.828], ["O", 0.0737, 0.3484, 0.7953], ["Ti", 0.3836, 0.6634, 0.726], ["O", 0.7181, 0.8825, 0.6518], ["O", 0.7825, 0.4912, 0.9157], ["Ti", 0.8612, 0.811, 0.8329], ["O", 0.9751, 0.9571, 0.8578], ["O", 0.9992, 0.9927, 0.9607], ["O", 0.5735, 0.9524, 0.9031], ["Ti", 0.1332, 0.7211, 0.9324], ["O", 0.0977, 0.4767, 0.6965], ["Si", 0.7207, 0.3355, 0.9012], ["O", 0.3159, 0.5727, 0.8044], ["O", 0.4406, 0.6538, 0.9063], ["Ti", 0.3012, 0.4685, 0.8388], ["O", 0.8803, 0.1934, 0.9591], ["Ti", 0.1922, 0.6752, 0.6727], ["Ti", 0.2681, 0.8589, 0.729], ["Ti", 0.8266, 0.0251, 0.6751], ["O", 0.9453, 0.1095, 0.9027], ["O", 0.5338, 0.3328, 0.8183], ["O", 0.8489, 0.3027, 0.9034], ["O", 0.823, 0.1901, 0.8019], ["Ti", 0.8985, 0.2476, 0.7655], ["O", 0.9981, 0.4497, 0.7551], ["Ti", 0.1873, 0.5623, 0.7804], ["O", 0.7183, 0.3621, 0.9644], ["O", 0.2936, 0.1324, 0.9601], ["O", 0.5579, 0.7762, 0.739], ["O", 0.1677, 0.0563, 0.9045], ["Ti", 0.4439, 0.1329, 0.8301], ["O", 0.4825, 0.4648, 0.6517], ["Ti", 0.4799, 0.3999, 0.7825], ["O", 0.8407, 0.1702, 0.6495], ["O", 0.5158, 0.2734, 0.6973], ["O", 0.1453, 0.338, 0.6479], ["O", 0.1185, 0.6034, 0.9024], ["O", 0.7071, 0.0066, 0.7032], ["O", 0.7497, 0.8593, 0.8118], ["O", 0.433, 0.508, 0.96], ["Ti", 0.1826, 0.2557, 0.7797], ["O", 0.2553, 0.9933, 0.6987], ["Si", 0.8193, 0.4776, 0.6608], ["O", 0.3134, 0.3383, 0.8092], ["Ti", 0.1418, 0.0682, 0.6847], ["O", 0.1299, 0.3188, 0.8496], ["O", 0.002, 0.9914, 0.7114], ["Ti", 0.2035, 0.94, 0.8837], ["O", 0.5812, 0.2087, 0.916], ["Ti", 0.3266, 0.5436, 0.9353], ["O", 0.4947, 0.0318, 0.653], ["O", 0.8324, 0.555, 0.7417], ["Ti", 0.4441, 0.4096, 0.6879], ["Ti", 0.9548, 0.9942, 0.7505], ["O", 0.1691, 0.8507, 0.9642], ["O", 0.244, 0.2534, 0.6974], ["Ti", 0.424, 0.1043, 0.6776], ["Ti", 0.1168, 0.6117, 0.8628], ["O", 0.6626, 0.356, 0.8701], ["O", 0.2871, 0.725, 0.7527], ["O", 0.357, 0.512, 0.7008], ["O", 0.0949, 0.7078, 0.7097], ["O", 0.8311, 0.6235, 0.6519], ["O", 0.458, 0.4838, 0.8573], ["O", 0.2726, 0.6035, 0.8573], ["O", 0.6869, 0.342, 0.6477], ["O", 0.1695, 0.7975, 0.6511], ["O", 0.8214, 0.438, 0.6952], ["O", 0.7914, 0.6367, 0.963], ["Ti", 0.6642, 0.9933, 0.8196], ["Ti", 0.9621, 0.255, 0.9243], ["O", 0.9707, 0.4872, 0.649], ["O", 0.0111, 0.0228, 0.6543], ["O", 0.139, 0.6772, 0.8008], ["O", 0.8211, 0.8145, 0.7575], ["Ti", 0.9678, 0.2888, 0.8328], ["Ti", 0.1696, 0.3631, 0.7155], ["O", 0.5674, 0.5913, 0.782], ["O", 0.3028, 0.9018, 0.9134], ["O", 0.5131, 0.9982, 0.9615]]}, "structure_after_r2scan": {"lattice_angstrom": [[9.567, 5.524, 0.0], [-9.567, 5.524, 0.0], [0.0, 0.0, 45.903]], "sites_fractional": [["Ga", 0.0008, 0.4993, 0.6072], ["Ga", 0.1687, 0.8271, 0.6125], ["Ga", 0.0041, 0.0009, 0.6138], ["Ga", 0.1704, 0.3338, 0.6086], ["Ga", 0.3334, 0.6617, 0.6101], ["Ga", 0.3337, 0.1625, 0.6111], ["Ga", 0.5013, 0.495, 0.6123], ["Ga", 0.6736, 0.8352, 0.613], ["Ga", 0.5011, 0.9993, 0.6127], ["Ga", 0.6681, 0.3298, 0.6086], ["Ga", 0.8347, 0.662, 0.6131], ["Ga", 0.8329, 0.1631, 0.6091], ["N", 0.1681, 0.6643, 0.5957], ["N", 0.3332, 0.9954, 0.5977], ["N", 0.1685, 0.1641, 0.5975], ["N", 0.3389, 0.4983, 0.5964], ["N", 0.5038, 0.8327, 0.5991], ["N", 0.4996, 0.3286, 0.5971], ["N", 0.6686, 0.6651, 0.5992], ["N", 0.8394, 0.9993, 0.5971], ["N", 0.6664, 0.1616, 0.5964], ["N", 0.8341, 0.4996, 0.5953], ["N", 0.0016, 0.8321, 0.5996], ["N", 0.0002, 0.3313, 0.5959], ["Ga", 0.1672, 0.6673, 0.554], ["Ga", 0.3334, 0.9992, 0.5552], ["Ga", 0.1665, 0.1653, 0.5549], ["Ga", 0.3347, 0.5002, 0.5544], ["Ga", 0.5012, 0.834, 0.5557], ["Ga", 0.4994, 0.3328, 0.5547], ["Ga", 0.6671, 0.6666, 0.5559], ["Ga", 0.8346, 0.9995, 0.5549], ["Ga", 0.6662, 0.1655, 0.5543], ["Ga", 0.8332, 0.5007, 0.5538], ["Ga", 0.0001, 0.8332, 0.5561], ["Ga", 0.9997, 0.3329, 0.5538], ["N", 0.0, 0.5, 0.5407], ["N", 0.1667, 0.8333, 0.5407], ["N", 0.0, 0.0, 0.5407], ["N", 0.1667, 0.3333, 0.5407], ["N", 0.3333, 0.6667, 0.5407], ["N", 0.3333, 0.1667, 0.5407], ["N", 0.5, 0.5, 0.5407], ["N", 0.6667, 0.8333, 0.5407], ["N", 0.5, 0.0, 0.5407], ["N", 0.6667, 0.3333, 0.5407], ["N", 0.8333, 0.6667, 0.5407], ["N", 0.8333, 0.1667, 0.5407], ["Ga", 0.0, 0.5, 0.4981], ["Ga", 0.1667, 0.8333, 0.4981], ["Ga", 0.0, 0.0, 0.4981], ["Ga", 0.1667, 0.3333, 0.4981], ["Ga", 0.3333, 0.6667, 0.4981], ["Ga", 0.3333, 0.1667, 0.4981], ["Ga", 0.5, 0.5, 0.4981], ["Ga", 0.6667, 0.8333, 0.4981], ["Ga", 0.5, 0.0, 0.4981], ["Ga", 0.6667, 0.3333, 0.4981], ["Ga", 0.8333, 0.6667, 0.4981], ["Ga", 0.8333, 0.1667, 0.4981], ["N", 0.1667, 0.6667, 0.4841], ["N", 0.3333, 1.0, 0.4841], ["N", 0.1667, 0.1667, 0.4841], ["N", 0.3333, 0.5, 0.4841], ["N", 0.5, 0.8333, 0.4841], ["N", 0.5, 0.3333, 0.4841], ["N", 0.6667, 0.6667, 0.4841], ["N", 0.8333, 1.0, 0.4841], ["N", 0.6667, 0.1667, 0.4841], ["N", 0.8333, 0.5, 0.4841], ["N", 0.0, 0.8333, 0.4841], ["N", 1.0, 0.3333, 0.4841], ["Ga", 0.1667, 0.6667, 0.4415], ["Ga", 0.3333, 1.0, 0.4415], ["Ga", 0.1667, 0.1667, 0.4415], ["Ga", 0.3333, 0.5, 0.4415], ["Ga", 0.5, 0.8333, 0.4415], ["Ga", 0.5, 0.3333, 0.4415], ["Ga", 0.6667, 0.6667, 0.4415], ["Ga", 0.8333, 1.0, 0.4415], ["Ga", 0.6667, 0.1667, 0.4415], ["Ga", 0.8333, 0.5, 0.4415], ["Ga", 0.0, 0.8333, 0.4415], ["Ga", 1.0, 0.3333, 0.4415], ["N", 0.0, 0.5, 0.4276], ["N", 0.1667, 0.8333, 0.4276], ["N", 0.0, 0.0, 0.4276], ["N", 0.1667, 0.3333, 0.4276], ["N", 0.3333, 0.6667, 0.4276], ["N", 0.3333, 0.1667, 0.4276], ["N", 0.5, 0.5, 0.4276], ["N", 0.6667, 0.8333, 0.4276], ["N", 0.5, 0.0, 0.4276], ["N", 0.6667, 0.3333, 0.4276], ["N", 0.8333, 0.6667, 0.4276], ["N", 0.8333, 0.1667, 0.4276], ["Ga", 0.0, 0.5, 0.3849], ["Ga", 0.1667, 0.8333, 0.3849], ["Ga", 0.0, 0.0, 0.3849], ["Ga", 0.1667, 0.3333, 0.3849], ["Ga", 0.3333, 0.6667, 0.3849], ["Ga", 0.3333, 0.1667, 0.3849], ["Ga", 0.5, 0.5, 0.3849], ["Ga", 0.6667, 0.8333, 0.3849], ["Ga", 0.5, 0.0, 0.3849], ["Ga", 0.6667, 0.3333, 0.3849], ["Ga", 0.8333, 0.6667, 0.3849], ["Ga", 0.8333, 0.1667, 0.3849], ["N", 0.1667, 0.6667, 0.371], ["N", 0.3333, 1.0, 0.371], ["N", 0.1667, 0.1667, 0.371], ["N", 0.3333, 0.5, 0.371], ["N", 0.5, 0.8333, 0.371], ["N", 0.5, 0.3333, 0.371], ["N", 0.6667, 0.6667, 0.371], ["N", 0.8333, 1.0, 0.371], ["N", 0.6667, 0.1667, 0.371], ["N", 0.8333, 0.5, 0.371], ["N", 0.0, 0.8333, 0.371], ["N", 1.0, 0.3333, 0.371], ["H", 0.3333, 1.0, 0.3488], ["H", 0.1667, 0.1667, 0.3488], ["H", 0.3333, 0.5, 0.3488], ["H", 0.5, 0.8333, 0.3488], ["H", 0.6667, 0.6667, 0.3488], ["H", 0.6667, 0.1667, 0.3488], ["H", 0.8333, 0.5, 0.3488], ["H", 0.0, 0.8333, 0.3488], ["H", 1.0, 0.3333, 0.3488], ["Ga", 0.9977, 0.5093, 0.9993], ["Ga", 0.1672, 0.8372, 0.0031], ["Ga", 0.9992, 0.001, 0.999], ["Ga", 0.1625, 0.3376, 0.9981], ["Ga", 0.3277, 0.668, 0.9992], ["Ga", 0.3308, 0.1664, 0.9987], ["Ga", 0.4931, 0.5009, 0.998], ["Ga", 0.664, 0.8353, 0.0063], ["Ga", 0.4984, 0.003, 0.0005], ["Ga", 0.6695, 0.337, 0.0017], ["Ga", 0.8315, 0.6688, 0.0008], ["Ga", 0.8302, 0.1699, 0.9981], ["N", 0.1651, 0.6684, 0.0148], ["N", 0.3353, 0.0048, 0.0153], ["N", 0.1642, 0.1731, 0.0127], ["N", 0.3267, 0.5006, 0.0136], ["N", 0.4954, 0.8322, 0.0141], ["N", 0.4982, 0.3364, 0.0124], ["N", 0.6609, 0.6662, 0.0137], ["N", 0.8325, 0.0028, 0.0134], ["N", 0.667, 0.1675, 0.0143], ["N", 0.8346, 0.5055, 0.0162], ["N", 0.997, 0.8354, 0.0148], ["N", 0.9981, 0.3394, 0.0119], ["Ga", 0.166, 0.6662, 0.0567], ["Ga", 0.3341, 0.0013, 0.057], ["Ga", 0.1669, 0.1682, 0.0557], ["Ga", 0.3319, 0.4996, 0.056], ["Ga", 0.4976, 0.8329, 0.0571], ["Ga", 0.4994, 0.3335, 0.0556], ["Ga", 0.6658, 0.6648, 0.0568], ["Ga", 0.8351, 0.002, 0.0567], ["Ga", 0.6671, 0.1668, 0.0564], ["Ga", 0.8343, 0.5008, 0.0573], ["Ga", 0.9992, 0.8333, 0.0567], ["Ga", 0.0004, 0.3349, 0.0556], ["N", 0.0, 0.5, 0.0705], ["N", 0.1667, 0.8333, 0.0705], ["N", 0.0, 0.0, 0.0705], ["N", 0.1667, 0.3333, 0.0705], ["N", 0.3333, 0.6667, 0.0705], ["N", 0.3333, 0.1667, 0.0705], ["N", 0.5, 0.5, 0.0705], ["N", 0.6667, 0.8333, 0.0705], ["N", 0.5, 0.0, 0.0705], ["N", 0.6667, 0.3333, 0.0705], ["N", 0.8333, 0.6667, 0.0705], ["N", 0.8333, 0.1667, 0.0705], ["Ga", 0.0, 0.5, 0.1132], ["Ga", 0.1667, 0.8333, 0.1132], ["Ga", 0.0, 0.0, 0.1132], ["Ga", 0.1667, 0.3333, 0.1132], ["Ga", 0.3333, 0.6667, 0.1132], ["Ga", 0.3333, 0.1667, 0.1132], ["Ga", 0.5, 0.5, 0.1132], ["Ga", 0.6667, 0.8333, 0.1132], ["Ga", 0.5, 0.0, 0.1132], ["Ga", 0.6667, 0.3333, 0.1132], ["Ga", 0.8333, 0.6667, 0.1132], ["Ga", 0.8333, 0.1667, 0.1132], ["N", 0.1667, 0.6667, 0.1271], ["N", 0.3333, 1.0, 0.1271], ["N", 0.1667, 0.1667, 0.1271], ["N", 0.3333, 0.5, 0.1271], ["N", 0.5, 0.8333, 0.1271], ["N", 0.5, 0.3333, 0.1271], ["N", 0.6667, 0.6667, 0.1271], ["N", 0.8333, 1.0, 0.1271], ["N", 0.6667, 0.1667, 0.1271], ["N", 0.8333, 0.5, 0.1271], ["N", 0.0, 0.8333, 0.1271], ["N", 1.0, 0.3333, 0.1271], ["Ga", 0.1667, 0.6667, 0.1697], ["Ga", 0.3333, 1.0, 0.1697], ["Ga", 0.1667, 0.1667, 0.1697], ["Ga", 0.3333, 0.5, 0.1697], ["Ga", 0.5, 0.8333, 0.1697], ["Ga", 0.5, 0.3333, 0.1697], ["Ga", 0.6667, 0.6667, 0.1697], ["Ga", 0.8333, 1.0, 0.1697], ["Ga", 0.6667, 0.1667, 0.1697], ["Ga", 0.8333, 0.5, 0.1697], ["Ga", 0.0, 0.8333, 0.1697], ["Ga", 1.0, 0.3333, 0.1697], ["N", 0.0, 0.5, 0.1837], ["N", 0.1667, 0.8333, 0.1837], ["N", 0.0, 0.0, 0.1837], ["N", 0.1667, 0.3333, 0.1837], ["N", 0.3333, 0.6667, 0.1837], ["N", 0.3333, 0.1667, 0.1837], ["N", 0.5, 0.5, 0.1837], ["N", 0.6667, 0.8333, 0.1837], ["N", 0.5, 0.0, 0.1837], ["N", 0.6667, 0.3333, 0.1837], ["N", 0.8333, 0.6667, 0.1837], ["N", 0.8333, 0.1667, 0.1837], ["Ga", 0.0, 0.5, 0.2263], ["Ga", 0.1667, 0.8333, 0.2263], ["Ga", 0.0, 0.0, 0.2263], ["Ga", 0.1667, 0.3333, 0.2263], ["Ga", 0.3333, 0.6667, 0.2263], ["Ga", 0.3333, 0.1667, 0.2263], ["Ga", 0.5, 0.5, 0.2263], ["Ga", 0.6667, 0.8333, 0.2263], ["Ga", 0.5, 0.0, 0.2263], ["Ga", 0.6667, 0.3333, 0.2263], ["Ga", 0.8333, 0.6667, 0.2263], ["Ga", 0.8333, 0.1667, 0.2263], ["N", 0.1667, 0.6667, 0.2403], ["N", 0.3333, 1.0, 0.2403], ["N", 0.1667, 0.1667, 0.2403], ["N", 0.3333, 0.5, 0.2403], ["N", 0.5, 0.8333, 0.2403], ["N", 0.5, 0.3333, 0.2403], ["N", 0.6667, 0.6667, 0.2403], ["N", 0.8333, 1.0, 0.2403], ["N", 0.6667, 0.1667, 0.2403], ["N", 0.8333, 0.5, 0.2403], ["N", 0.0, 0.8333, 0.2403], ["N", 1.0, 0.3333, 0.2403], ["H", 0.3333, 1.0, 0.2625], ["H", 0.1667, 0.1667, 0.2625], ["H", 0.3333, 0.5, 0.2625], ["H", 0.5, 0.8333, 0.2625], ["H", 0.6667, 0.6667, 0.2625], ["H", 0.6667, 0.1667, 0.2625], ["H", 0.8333, 0.5, 0.2625], ["H", 0.0, 0.8333, 0.2625], ["H", 1.0, 0.3333, 0.2625], ["O", 0.3448, 0.0013, 0.8061], ["O", 0.6074, 0.5229, 0.712], ["O", 0.626, 0.9181, 0.7847], ["O", 0.3571, 0.3046, 0.7563], ["O", 0.3598, 0.7644, 0.6989], ["O", 0.0608, 0.7826, 0.9152], ["O", 0.8668, 0.0854, 0.8527], ["O", 0.9901, 0.5534, 0.9589], ["O", 0.5759, 0.8405, 0.8475], ["Ti", 0.5769, 0.7918, 0.8851], ["Ti", 0.1552, 0.9861, 0.9426], ["O", 0.6053, 0.3413, 0.7589], ["O", 0.7641, 0.8504, 0.8864], ["O", 0.9991, 0.4305, 0.848], ["O", 0.3018, 0.6606, 0.9592], ["Si", 0.8243, 0.5101, 0.9499], ["O", 0.3735, 0.0624, 0.864], ["Ti", 0.6812, 0.7686, 0.7754], ["Ti", 0.0108, 0.3293, 0.6663], ["O", 0.3255, 0.1435, 0.652], ["O", 0.103, 0.0647, 0.7821], ["O", 0.9973, 0.2118, 0.6949], ["Si", 0.9031, 0.0003, 0.8779], ["Ti", 0.6568, 0.0062, 0.7417], ["Ti", 0.1822, 0.8417, 0.7952], ["O", 0.7873, 0.6182, 0.8429], ["O", 0.7571, 0.1958, 0.7482], ["O", 0.2739, 0.491, 0.747], ["O", 0.0866, 0.236, 0.7464], ["Ti", 0.5074, 0.0143, 0.9245], ["O", 0.4827, 0.9832, 0.7341], ["Ti", 0.68, 0.4203, 0.7246], ["O", 0.1543, 0.7643, 0.8603], ["O", 0.0183, 0.8158, 0.8088], ["Ti", 0.6366, 0.4513, 0.8486], ["O", 0.1839, 0.8786, 0.7566], ["O", 0.2941, 0.6275, 0.6484], ["O", 0.8517, 0.0382, 0.7557], ["Ti", 0.9831, 0.535, 0.7251], ["O", 0.1502, 0.3627, 0.9469], ["O", 0.6099, 0.0853, 0.8311], ["O", 0.099, 0.3446, 0.7958], ["Ti", 0.4014, 0.6618, 0.7263], ["O", 0.7239, 0.8789, 0.6516], ["O", 0.7958, 0.4823, 0.9155], ["Ti", 0.8923, 0.804, 0.8337], ["O", 0.9964, 0.9412, 0.8614], ["O", 0.0107, 0.9871, 0.9601], ["O", 0.5934, 0.9388, 0.9051], ["Ti", 0.1496, 0.7121, 0.933], ["O", 0.1077, 0.4733, 0.6964], ["Si", 0.7402, 0.3259, 0.9017], ["O", 0.3407, 0.5672, 0.8042], ["O", 0.4483, 0.6377, 0.9078], ["Ti", 0.3316, 0.4638, 0.838], ["O", 0.8628, 0.1639, 0.9595], ["Ti", 0.205, 0.6762, 0.6733], ["Ti", 0.2922, 0.8601, 0.729], ["Ti", 0.8353, 0.0201, 0.6747], ["O", 0.9692, 0.1051, 0.9053], ["O", 0.5612, 0.3221, 0.818], ["O", 0.8713, 0.298, 0.906], ["O", 0.8534, 0.1741, 0.8038], ["Ti", 0.922, 0.2372, 0.7668], ["O", 0.0148, 0.4397, 0.7553], ["Ti", 0.2068, 0.5532, 0.7806], ["O", 0.7258, 0.3589, 0.9645], ["O", 0.3058, 0.1298, 0.9602], ["O", 0.5761, 0.7669, 0.7409], ["O", 0.1873, 0.0463, 0.9051], ["Ti", 0.4729, 0.1227, 0.8306], ["O", 0.494, 0.4643, 0.6516], ["Ti", 0.5046, 0.3901, 0.7825], ["O", 0.8477, 0.1671, 0.6499], ["O", 0.5302, 0.2779, 0.6969], ["O", 0.1512, 0.3364, 0.648], ["O", 0.1525, 0.5844, 0.9065], ["O", 0.7223, 0.998, 0.7045], ["O", 0.7788, 0.8499, 0.8132], ["O", 0.4475, 0.5105, 0.9601], ["Ti", 0.2076, 0.2533, 0.7797], ["O", 0.281, 0.9963, 0.6984], ["Si", 0.8272, 0.4747, 0.6609], ["O", 0.3401, 0.3316, 0.8092], ["Ti", 0.1567, 0.0643, 0.6847], ["O", 0.1614, 0.3096, 0.8495], ["O", 0.0283, 0.986, 0.7127], ["Ti", 0.2203, 0.928, 0.8836], ["O", 0.5994, 0.1979, 0.9156], ["Ti", 0.3326, 0.5378, 0.9374], ["O", 0.5053, 0.0295, 0.6523], ["O", 0.8498, 0.5537, 0.7416], ["Ti", 0.4564, 0.4108, 0.6879], ["Ti", 0.9781, 0.9809, 0.7517], ["O", 0.1804, 0.845, 0.964], ["O", 0.2566, 0.2506, 0.6973], ["Ti", 0.4403, 0.1112, 0.6758], ["Ti", 0.142, 0.5946, 0.8664], ["O", 0.6884, 0.3445, 0.8696], ["O", 0.3022, 0.7184, 0.7525], ["O", 0.3662, 0.5096, 0.6999], ["O", 0.1103, 0.7038, 0.7104], ["O", 0.8371, 0.6197, 0.6521], ["O", 0.4928, 0.4845, 0.8558], ["O", 0.2982, 0.5943, 0.8578], ["O", 0.6939, 0.3387, 0.6478], ["O", 0.1774, 0.7959, 0.6515], ["O", 0.8336, 0.4368, 0.6953], ["O", 0.8004, 0.6331, 0.9621], ["Ti", 0.6936, 0.9824, 0.8219], ["Ti", 0.971, 0.2397, 0.929], ["O", 0.9764, 0.4823, 0.6488], ["O", 0.0187, 0.0204, 0.6551], ["O", 0.159, 0.6689, 0.8002], ["O", 0.8423, 0.8016, 0.7587], ["Ti", 0.9959, 0.2769, 0.8346], ["Ti", 0.181, 0.3594, 0.7153], ["O", 0.5929, 0.5811, 0.7838], ["O", 0.3202, 0.892, 0.9132], ["O", 0.5199, 0.9909, 0.9621]]}, "definitions": "The barrier for holes is the channel's valence edge less the insulator's, and that for electrons is the insulator's conduction edge less the channel's. By our own rule, the glass's valence edge passes over one filled level for every 20 anions, which in oxides usually puts it 0.2 to 0.7 eV under the highest, and with nitrogen can put it further. Its conduction edge passes over up to as many empty levels that are spread over fewer than ten atoms.", "run_times": ["r²SCAN and HSE06 on the channel's crystal (4 atoms): 11 s on 16 vCPUs (Intel Xeon).", "melt, quench and vibrations of the glass with PET-MAD, 6 runs (108 atoms): 3,238 to 3,544 s each on 4 vCPUs (AMD EPYC).", "r²SCAN relaxation of the glass in the DFT code, 6 runs (108 atoms): 211 to 749 s each on 16 vCPUs (AMD EPYC, Intel Xeon).", "levels of the glass in the DFT code, once with HSE06 and twice with dielectric-dependent PBE0, 6 runs (108 atoms): 334 to 877 s each on 16 vCPUs (AMD EPYC, Intel Xeon).", "melt and quench of the insulator on the channel with PET-MAD, 10 runs (288 atoms): 1,422 to 3,079 s each on 16 vCPUs (AMD EPYC, Intel Xeon).", "r²SCAN relaxation of the stack in the DFT code, 10 runs (378 atoms): 471 to 1,401 s each on 16 vCPUs (AMD EPYC, Intel Xeon)."]}